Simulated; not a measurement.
{"formula": "Sr2Rh3", "space_group": "Cmce", "property": "electric field gradients and quadrupole couplings", "method": {"name": "r²SCAN", "program": "dft", "known_error": "In our tests on 74 crystals, 83 quadrupole couplings of various elements lay typically 10% from the measured ones, and within 25% four times in five, though small ones can be far off."}, "notes": ["The gradients are for atoms at rest. Vzz is the tensor's principal value of largest size. A coupling is the size of eQVzz/h, for the isotope's tabulated quadrupole moment Q (Stone, IAEA, INDC(NDS)-0833, 2021). A site's number counts its element's sites in the structure's order."], "caution": "Some of these results are doubtful; see the notes after them.", "values": {"sites": {"Sr": {"Vzz_1e21_V_per_m2": -4.55, "asymmetry": 0.84, "Vzz_axis": "at 56° to its shortest bond (to Rh)", "isotope": "87Sr", "quadrupole_coupling_size_MHz": 33.5, "highest_NQR_line_MHz": 5.26}, "Rh1": {"Vzz_1e21_V_per_m2": 2.66, "asymmetry": 0.97}, "Rh2": {"Vzz_1e21_V_per_m2": -6.27, "asymmetry": 0.89}}}, "structure": {"cell": {"a": 5.405, "b": 10.492, "c": 7.911}, "sites": [["Sr", "8f", 0, 0.1578, 0.4021], ["Rh", "4a", 0, 0, 0], ["Rh", "8e", 0.25, 0.4156, 0.25]], "relaxed_in": "r²SCAN", "starting_structure": "a calculated one from the Open Quantum Materials Database"}, "ground_state": {"method": "r²SCAN", "program": "dft", "energy_above_hull_meV_per_atom": 8, "magnetic_order": "none"}, "notes_on_the_results": {"notes": ["At Rh1 and Rh2, a coarser mesh of k-points may change the gradient by up to a quarter, or by 0.04 × 10²¹ V/m² where it is small.", "Where the asymmetry is near 1, Vzz's sign and axis say little."]}, "run_times": {"this_property": ["r²SCAN single point with electric field gradients, 2 runs (10 atoms): 15 s (864 k-points) and 24 s (1,920 k-points) on 16 vCPUs (AMD EPYC)."]}}